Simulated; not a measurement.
{"formula": "Sr2Rh3Zn", "space_group": "R-3m", "property": "electric field gradients and quadrupole couplings", "method": {"name": "r²SCAN", "program": "dft", "known_error": "In our tests on 74 crystals, 83 quadrupole couplings of various elements lay typically 10% from the measured ones, and within 25% four times in five, though small ones can be far off."}, "notes": ["The gradients are for atoms at rest. Vzz is the tensor's principal value of largest size. A coupling is the size of eQVzz/h, for the isotope's tabulated quadrupole moment Q (Stone, IAEA, INDC(NDS)-0833, 2021)."], "caution": "Some of these results are doubtful; see the notes after them.", "values": {"sites": {"Sr": {"Vzz_1e21_V_per_m2": -0.06, "asymmetry": 0.0, "isotope": "87Sr", "quadrupole_coupling_size_MHz": 0.421, "highest_NQR_line_MHz": 0.07}, "Rh": {"Vzz_1e21_V_per_m2": -7.11, "asymmetry": 0.14}, "Zn": {"Vzz_1e21_V_per_m2": -7.66, "asymmetry": 0.0, "Vzz_axis": "along c", "isotope": "67Zn", "quadrupole_coupling_size_MHz": 22.6, "highest_NQR_line_MHz": 6.78}}}, "structure": {"cell": {"a": 5.583, "c": 12.713}, "sites": [["Sr", "6c", 0, 0, 0.3749], ["Rh", "9d", 0.5, 0, 0.5], ["Zn", "3a", 0, 0, 0]], "relaxed_in": "r²SCAN", "starting_structure": "a calculated one from the Alexandria database"}, "ground_state": {"method": "r²SCAN", "program": "dft", "energy_above_hull_meV_per_atom": 0, "magnetic_order": "none"}, "notes_on_the_results": {"notes": ["At Sr and Rh, a coarser mesh of k-points may change the gradient by up to a quarter, or by 0.04 × 10²¹ V/m² where it is small."]}, "run_times": {"this_property": ["r²SCAN single point with electric field gradients (6 atoms, 16×16×16 k-mesh): 17 s on 16 vCPUs (AMD EPYC).", "r²SCAN single point with electric field gradients (6 atoms, 12×12×12 k-mesh): 27 s on 4 vCPUs (AMD EPYC).", "Together these used 6.3 vCPU-minutes."]}}